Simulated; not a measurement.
{"formula": "USb2O6", "space_group": "C2/m", "property": "effective masses", "method": {"name": "r²SCAN+rVV10 without spin–orbit coupling or phonons, as the bare bands' conductivity masses, averaged over each edge's carriers at 300 K", "program": "The DFT code and BoltzTraP2 26.3.1"}, "notes": ["The layers lie in the ab plane.", "A carrier's mass is the harmonic mean over directions.", "The distance to the next band is the least at one k-point, among the states within 0.1 eV of the edge.", "Values are capped at 50 mₑ. A heavier mass is only rough, and the interpolation's noise can make it far too light.", "In reality an actinide's 5f bands are much changed by spin–orbit coupling and by correlation, which are left out, so the figures for any edge that is made of them are only a rough guide.", "The remaining notes are on the crystal's structure and ground state.", "Where empty 5f levels set the gap, that in r²SCAN+rVV10 can be far narrower than a hybrid functional's, and we haven't tested it against measurement.", "With spin–orbit coupling a gap in r²SCAN+rVV10 is usually too narrow, so it needn't be nearer the real one than the gap without."], "caution": "Some of these results are doubtful; see the notes after them.", "structure": {"cell": {"a": 13.542, "b": 3.975, "c": 5.054, "beta": 103.96}, "sites": [["U", "2a", 0, 0, 0], ["Sb", "4i", 0.3085, 0, 0.2646], ["O", "4i", 0.0837, 0, 0.3402], ["O", "4i", 0.1962, 0, 0.9039], ["O", "4i", 0.4321, 0, 0.1277]], "relaxed_in": "r²SCAN+rVV10", "starting_structure": "a measured one from the Crystallography Open Database"}, "values": {"electron_mass_mₑ": 16, "electron_masses_by_direction_mₑ": {"along b": 5.4, "at 26° from [10−1]": "over 50", "at 24° from [101]": "over 50"}, "electron_mass_within_layers_mₑ": 11, "electron_density_of_states_mass_mₑ": 26, "effective_density_of_conduction_states_at_300_K_per_cm3": 3.4e+21, "conduction_bottom_at": "Γ", "distance_to_the_next_conduction_band_eV": 0.0, "hole_mass_mₑ": 1.0, "hole_masses_by_direction_mₑ": {"at 19° from [10−1]": 0.63, "along b": 1.2, "at 31° from [101]": 1.9}, "hole_mass_within_layers_mₑ": 0.98, "hole_density_of_states_mass_mₑ": 1.1, "effective_density_of_valence_states_at_300_K_per_cm3": 2.8e+19, "valence_top_at": "Γ", "distance_to_the_next_valence_band_eV": 1.18}, "ground_state": {"method": "r²SCAN+rVV10", "program": "dft", "energy_above_hull_meV_per_atom": 7, "magnetic_order": "none"}, "notes_on_the_results": {"notes": ["Electrons, whose edge lies at Γ: 5.37 mₑ along b, 300 at 26° from [10−1] and 690 at 24° from [101], with a harmonic mean of 15.7. Within the layers the mass runs from 5.37 mₑ along b to 420 along a, with a harmonic mean of 10.6, or 9.70 with the heavier counted as 50. Their density-of-states mass, with all bands and valleys, is 26.4 mₑ. At the edge's own wavevector, the next band lies 0.04 eV higher. Among the states within 0.1 eV of the edge, that vertical distance falls to zero.", "The gap of these bands, 1.42 eV, is well under HSE06's with spin–orbit coupling, 2.45, so their edges may be other states than the real ones, or have other shapes."], "on_the_method": {"known_error": "We have no test on bands as narrow as its electrons', whose masses depend strongly on the functional, and whose real carriers often hop as small polarons."}}, "run_times": {"this_property": ["r²SCAN+rVV10 single point with band energies, 5 runs (9 atoms, 72 k-points): from 10 s (bands at 239 k-points) to 15 s (bands at 109 k-points) on 16 vCPUs (AMD EPYC), summing to 62 s.", "r²SCAN+rVV10 single point with band energies (9 atoms, 72 k-points, bands at 1 k-point): 17 s on 4 vCPUs (AMD EPYC).", "BoltzTraP2, band interpolation and Boltzmann transport (9 atoms, 4 bands, 606 irreducible k-points): 9 s on 4 vCPUs (Intel Xeon).", "Together these used 18 vCPU-minutes."]}}